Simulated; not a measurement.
{"series": "The residual resistivity of silicides with In on sites of Si, about 12 for each 100 of all the crystal's sites", "what_changes": "the host", "about": "These values are gathered from the members' own records, and the series may have further members that aren't given here. A pair of members is compared in the methods that have both. The methods disagree on it if two put it in opposite orders, each by more than any stated margin, and it's otherwise too close to tell if one is within that margin. Signs are counted likewise. A percentage is null where the mean size is within the margin. Agreement between methods doesn't show that they're right.", "quantities": [{"quantity": "the residual resistivity, in µΩ·cm", "methods_and_checks": ["The Kubo–Greenwood formula on plane-wave DFT in VASP, with our own extrapolation from an added scattering rate η to none, in three random supercells of about 200 sites, with their atoms at rest after relaxations by a learned potential and then PBEsol. The cells' scatter leaves a value unsure by several per cent or more, in all the methods alike, so close members' order is unsure. We didn't calculate whether a crystal would hold so much disorder. We compared about 680 of our results with about 3 defects for each 100 sites, in PBEsol, with the dilute limit by another method and program, which they needn't match exactly. In hosts with ample carriers, about 530 defects with no spin gave a median of 0.99 times that limit, with four fifths between 0.78 and 1.22 times, and all between 0.3 and 2.5. Another 70 weak scatterers, whose limit is under 5 µΩ·cm, gave 0.8 to 2.3 times, and 34 that were run with spin 0.2 to 1.9. In semimetals and other hosts with few carriers, 46 gave 0.1 to 3.3 times. That leaves out the cases that we call unresolved and ten whose guests lay in another place, and no larger amount was compared. The functionals share these errors, so their spread is no bound on them. This method narrowly passed its lab check on crystals. r²SCAN (or PBEsol, for three with moments) was off by a factor of 1.32 on average, where our limit for passing is 1.35, against the measured residual resistivities of 21 crystals with 2 to 26% of vacancies or solutes. It gave 0.6 to 1.3 times the measured value, but 3.5 times for one nitride whose perfect crystal is unstable. It put in the right order all ten pairs that differ only in amount, and whose measured values differ by over 20%. None had interstitials or exchanged atoms, and none was of NiAl, TiN, Ru, Mo, Rh or Ir."], "members": [{"member": "CoSi2 (fluorite), with 12.1 for each 100 of all its sites, which is 18% of its Si sites", "r²SCAN": 81.6, "PBEsol": 77.2, "LDA": 76.0}, {"member": "NiSi (MnP type), with 12.0 for each 100 of all its sites, which is 24% of its Si sites", "note": "A cell changed its shape by 5%, which a film's surroundings might not allow.", "r²SCAN": 54.7, "PBEsol": 53.7, "LDA": 53.1}, {"member": "TiSi2 (C54), with 11.9 for each 100 of all its sites, which is 18% of its Si sites", "r²SCAN": 57.2, "PBEsol": 56.2, "LDA": 56.4}], "agreement": {"margin": 2.0, "all methods": {"on_each_member's_sign": {"agree": 3, "disagree": 0}, "on_each_pair's_order": {"agree": 3, "disagree": 0}}, "PBEsol against r²SCAN": {"on_each_member's_sign": {"agree": 3, "disagree": 0}, "on_each_pair's_order": {"agree": 3, "disagree": 0}, "mean_difference": -2.13, "mean_absolute_difference_as_percent_of_the_mean_size": 3.3, "mean_absolute_difference_in_changes_between_members_as_percent_of_their_mean_size": 12.6}, "LDA against r²SCAN": {"on_each_member's_sign": {"agree": 3, "disagree": 0}, "on_each_pair's_order": {"agree": 3, "disagree": 0}, "mean_difference": -2.67, "mean_absolute_difference_as_percent_of_the_mean_size": 4.1, "mean_absolute_difference_in_changes_between_members_as_percent_of_their_mean_size": 17.8}}}]}